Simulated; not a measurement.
{"formula": "ThPuBr6", "space_group": "R-3", "property": "orbital make-up of the electronic states", "method": {"name": "r²SCAN+U (U = 1 eV on Pu), with Löwdin's projections of the states", "program": "dft", "known_error": "We haven't tested it with a U on an f shell, and without a U another choice of orbitals often changes a share by 10 to 60% of itself, and typically moves a centre by 0.1 eV, or by 0.3 for an early metal's d and 0.7 for a metal's p."}, "notes": ["The DFT code projects the states on free atoms' orbitals, made orthogonal by Löwdin's method, and our own script averages over energy, so counts and shares are approximate.", "A shell's centre is the mean energy of the middle 80% of its filled states, over all its element's atoms, and its marks are the means around their 10% and 90% points. Its count includes its share of the bonds, so a formally empty shell has one too.", "The U lowers the filled states of the shell that it acts on and raises the empty ones, so these figures depend on its size.", "In reality the 5f states of Pu are much changed by spin–orbit coupling and by correlation, which are left out, so their figures are only a rough guide.", "The shares of the highest filled and the lowest empty state are means over any states that are degenerate with them. Those within 0.3 eV can differ, since a flatter band nearby can outweigh that state.", "In reality the 5f states of Th and Pu are much changed by spin–orbit coupling and by correlation, which are left out, so their figures are only a rough guide.", "The rest of the states lies in shells that aren't named, such as most elements' outer s, or in no orbital, as between the atoms. Most metals' empty p shells aren't projected on, so their neighbours' counts and shares take in part of that weight.", "The d shells of Th and Pu are wide enough to take in part of the neighbours' states, so their weight in the filled states can be too high.", "The f shell of Th is empty in the free atom, so its count is mixed in from other states, and its weight in the filled states depends much on the projection.", "r²SCAN puts the empty f levels of Th too low, so their share of the lowest empty states can be too high.", "The remaining notes are on the crystal's structure and ground state.", "The ground state's two gaps alone don't show whether spin–orbit coupling has inverted the bands.", "With spin–orbit coupling a gap in r²SCAN+U is usually too narrow, unless the bands are inverted, so it needn't be nearer the real one than the gap without.", "r²SCAN+U can choose the wrong magnetic order, or give one to a crystal that really has none."], "caution": "The crystal's structure or ground state is in some doubt; see the notes after the results.", "structure": {"cell": {"a": 7.179, "c": 20.151}, "sites": [["Th", "3a", 0, 0, 0], ["Pu", "3b", 0, 0, 0.5], ["Br", "18f", -0.0126, 0.3194, 0.0814]], "relaxed_in": "r²SCAN+U (U = 1 eV on Pu)", "starting_structure": "a calculated one from the Alexandria database"}, "values": {"filled_shells": {"Th 6d": {"electrons_per_atom": 2.0, "centre_eV": null, "lower_mark_eV": null, "upper_mark_eV": -4.3}, "Th 5f": {"electrons_per_atom": 0.6, "centre_eV": -4.31, "lower_mark_eV": -5.0, "upper_mark_eV": -1.8}, "Pu 6d": {"electrons_per_atom": 1.3, "centre_eV": null, "lower_mark_eV": null, "upper_mark_eV": -4.2}, "Pu 5f": {"electrons_per_atom": 5.9, "centre_eV": -0.44, "lower_mark_eV": -1.0, "upper_mark_eV": 0.0}, "Br 4p": {"electrons_per_atom": 5.3, "centre_eV": -4.67, "lower_mark_eV": -5.8, "upper_mark_eV": -3.9}}, "shares_within_0.3_eV_of_the_valence_band_top_percent": {"Pu 5f": 93, "Br 4p": 2, "Th 5f": 2, "Th 6d": 2, "the rest": 1}, "shares_within_0.3_eV_of_the_conduction_band_bottom_percent": {"Th 5f": 91, "Pu 6d": 3, "Br 4p": 2, "Th 6d": 2, "the rest": 2}, "shares_of_the_highest_filled_state_percent": {"Pu 5f": 95, "Br 4p": 3, "Th 5f": 1, "the rest": 1}, "shares_of_the_lowest_empty_state_percent": {"Th 5f": 91, "Pu 6d": 7, "the rest": 1}, "other_spins_edge_below_the_valence_band_top_eV": 3.73, "other_spins_edge_above_the_conduction_band_bottom_eV": 0.07, "top_and_bottom_have_opposite_spins": false}, "ground_state": {"method": "r²SCAN+U", "program": "dft", "energy_above_hull_meV_per_atom": 30, "magnetic_order": "ferromagnetic"}, "notes_on_the_results": {"notes": ["Part of Th 6d lies far down, among the s bands, which pull its lower mark down to −15.7 eV, and can pull its centre too, which comes out at −6.29 eV, so neither is given as a value.", "Part of Pu 6d lies far down, among the s bands, which pull its lower mark down to −16.8 eV, and can pull its centre too, which comes out at −7.00 eV, so neither is given as a value.", "Energies are from the valence-band top, and states are counted down to −12 eV, or −17 for Th 6d, Pu 6d and Br 4p. A shell may have gaps between its marks, so its centre is a mean and needn't be a level. Weight in a distant band can pull a mark far out, and the centre too.", "These states are calculated without spin–orbit coupling, which would split Br 4p, Th 5f and Th 6d, and could mix or swap the make-up of the band edges.", "The remaining notes are on the crystal's structure and ground state.", "The ground state's moments on plutonium are the spins alone, without the orbital moments that spin–orbit coupling brings. The real moments on plutonium, and their order, may be quite different, or they may vanish.", "The spins lie 7.2 Å or more apart and hardly couple, so they would be paramagnetic at all but the lowest temperatures.", "The electrons with a U may settle in several states, and this is the lowest that a search found in this cell."]}, "run_times": {"this_property": ["r²SCAN+U single point with density of states (8 atoms, 5×5×5 k-mesh, 10×10×10 k-mesh for the density of states, spin-polarised): 62 s on 16 vCPUs (Intel Xeon)."]}}